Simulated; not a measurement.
{"formula": "NaCa2HgF8", "space_group": "Pmmm", "property": "band gap", "method": {"name": "HSE06, without phonons or spin–orbit coupling, but for the values that name the coupling", "program": "dft", "known_error": "We have no test on such magnets, and in our tests on 44 magnetic insulators of 3d metals HSE06 missed the measured gap by 0.7 eV on average."}, "notes": ["Whether the gap is direct is judged in the zone of the magnetic cell, which is twice as large as the crystal's primitive cell and folds its bands.", "That is with the moments along c, and is only an estimate, since a magnet's band edges may be other states in the two methods.", "The remaining notes are on the crystal's structure and ground state.", "r²SCAN can choose the wrong magnetic order, or give one to a crystal that really has none."], "values": {"band_gap_eV": 1.26, "gap_type": "indirect, but nearly direct", "least_direct_gap_eV": 1.27, "band_gap_with_spin_orbit_eV": 1.29, "sizes_of_the_largest_moments_within_atomic_spheres_μB": {"Hg": 0.33, "F": 0.17}}, "structure": {"cell": {"a": 4.066, "b": 5.441, "c": 7.346}, "sites": [["Na", "1a", 0, 0, 0], ["Ca", "2t", 0.5, 0.5, 0.2464], ["Hg", "1c", 0, 0, 0.5], ["F", "2o", 0.5, 0.2545, 0], ["F", "2p", 0.5, 0.2517, 0.5], ["F", "4u", 0, 0.2516, 0.2714]], "relaxed_in": "r²SCAN", "starting_structure": "a calculated one from the Alexandria database"}, "ground_state": {"method": "r²SCAN", "program": "dft", "energy_above_hull_meV_per_atom": 68, "band_gap_eV": 0.22, "band_gap_with_spin_orbit_eV": 0.25, "magnetic_order": "antiferromagnetic"}, "notes_on_the_results": {"notes": ["The gap with spin–orbit coupling is HSE06's, plus the 0.03 eV that the coupling adds to the gap in r²SCAN on this structure.", "The coupling changes the ground state's gap by at most a third, and on average narrows its direct gaps by under a third of the least one, so the bands are taken not to be inverted by it."]}, "run_times": {"this_property": ["HSE06 single point with band energies, 2 runs (24 atoms, 3×3×3 k-mesh, spin-polarised): 54 s (bands at 6 k-points) and 62 s (bands at 5 k-points) on 16 vCPUs (Intel Xeon)."]}}